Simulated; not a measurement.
{"formula": "V3Br8", "space_group": "R-3m", "property": "band gap", "method": {"name": "HSE06, without phonons or spin–orbit coupling", "program": "dft", "known_error": "In our tests on 44 magnetic insulators of 3d metals, HSE06 missed the measured gap, mostly an edge of absorption, by 0.7 eV on average, and was usually too wide."}, "notes": ["HSE06 can hold up moments and open a false gap in a compound that is really a metal, as many with one d electron or a mixed valence are.", "Coordinates of k are in the reciprocal axes of the conventional cell.", "The remaining notes are on the crystal's structure and ground state.", "r²SCAN+U+rVV10 can choose the wrong magnetic order, or give one to a crystal that really has none."], "caution": "Some of these results are doubtful; see the notes after them.", "values": {"band_gap_eV": 0.85, "gap_type": "direct", "valence_top_at": "zone-boundary point k = (0.5, 0, 0.5)", "conduction_bottom_at": "zone-boundary point k = (0.5, 0, 0.5)", "least_direct_gap_eV": 0.85, "sizes_of_the_largest_moments_within_atomic_spheres_μB": {"V": 2.48}}, "structure": {"cell": {"a": 7.458, "c": 36.568}, "sites": [["V", "18h", 0.1666, 0.8334, 0.4164], ["Br", "6c", 0, 0, 0.2086], ["Br", "6c", 0, 0, 0.3751], ["Br", "18h", 0.1611, 0.8389, 0.5449], ["Br", "18h", 0.1616, 0.8384, 0.7111]], "relaxed_in": "r²SCAN+U+rVV10 (U = 1 eV on V)", "starting_structure": "a guess, made by putting other elements into another crystal's structure, and relaxing or resizing it with learned potentials"}, "ground_state": {"method": "r²SCAN+U+rVV10", "program": "dft", "energy_above_hull_meV_per_atom": 13, "band_gap_eV": 0.0, "magnetic_order": "ferromagnetic", "kind_of_order_is_decided_in_this_method": false}, "notes_on_the_results": {"notes": ["Those differ slightly, which adds to the error of any difference between the runs, and can by itself fail a check.", "Both edges belong to the majority spin.", "HSE06's state is the lower of two that were found with the d or f orbitals filled differently, by 16 meV per atom.", "The structure was relaxed as a metal's, since r²SCAN+U+rVV10 leaves it no gap.", "The remaining notes are on the crystal's structure and ground state.", "The magnetic order is undecided, since the lowest states are too close to rank with confidence.", "The ground state's Fermi level lies about 0.2 eV above a gap of about 0.6 eV, with 2 electrons between them for every 22 atoms.", "The crystal comes out as a metal with its U, which suits insulators: a U favours moments, and an order of charges or orbitals that would open a gap can be missed."]}, "run_times": {"this_property": ["HSE06 single point with band energies, 3 runs (22 atoms, 32 k-points, spin-polarised): from 53 s (bands at 1 k-point) to 2.4 min (bands at 7 k-points) on 32 vCPUs, summing to 4.7 min.", "PBEsol+U single point (22 atoms, 4 k-points, spin-polarised): 25 s on 4 vCPUs (Intel Xeon).", "PBEsol+U search for the lowest filling of the orbitals (22 atoms, 4 k-points, spin-polarised, light settings): 9.6 min on 4 vCPUs (Intel Xeon).", "PBEsol+U single point (22 atoms, 4 k-points, spin-polarised): 7 s on 4 vCPUs (Intel Xeon).", "Together these used 3.2 vCPU-hours."]}}